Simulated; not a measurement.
{"formula": "YbIr6Si4", "space_group": "P-6m2", "property": "Bader charges", "method": {"name": "r²SCAN, with Bader's analysis of the density", "program": "our DFT code", "known_error": "In our tests on over 100 crystals, our DFT code's and VASP's mean charges of an element differed by 0.01 e in the median, and by about 0.3 e at most, in perchlorates, where our DFT code's match a calculation with all the electrons."}, "notes": ["Sites are numbered by element in the order of the structure's list, and are given only where an element's atoms differ by 0.05 e or more.", "A Bader charge is not an oxidation state: in a salt it's usually smaller, and in an alloy it also counts how the atoms share the space.", "Our own script averages the atoms' charges, and gives any maximum of the density on a bond between two like atoms of a non-metal or metalloid to those atoms.", "Electrons between the atoms, as in an electride, count as an atom's unless the density has a maximum there.", "The values leave out spin–orbit coupling.", "The remaining notes are on the crystal's structure and ground state.", "r²SCAN binds trivalent Yb too weakly, by about 0.6 eV for each Yb atom beyond its usual error, and divalent YbCl₂ by 0.4, in our tests against measurement. It also puts Yb's filled 4f levels too high, which narrows the gap of a compound of divalent Yb or closes it.", "r²SCAN can give a metal moments that are too large, or that the real one lacks, and can choose the wrong order."], "caution": "The crystal's structure or ground state is in some doubt; see the notes after the results.", "values": {"mean_charges_e": {"Yb": 1.58, "Ir": -1.08, "Si": 1.23}, "charges_of_unlike_sites_e": {"Ir1": -0.96, "Ir2": -1.21, "Si1": 1.52, "Si2": 1.14}, "mean_basin_volumes_Å3": {"Yb": 14.0, "Ir": 18.6, "Si": 8.9}}, "structure": {"cell": {"a": 6.997, "c": 3.792}, "sites": [["Yb", "1a", 0, 0, 0], ["Ir", "3j", 0.5332, 0.4668, 0], ["Ir", "3k", 0.1983, 0.8017, 0.5], ["Si", "1c", "1/3", "2/3", 0], ["Si", "3k", 0.8045, 0.1955, 0.5]], "relaxed_in": "r²SCAN", "starting_structure": "a guess, made by putting other elements into another crystal's structure, and relaxing or resizing it with learned potentials"}, "ground_state": {"method": "r²SCAN", "program": "our DFT code", "energy_above_hull_meV_per_atom": 0, "magnetic_order": "antiferromagnetic"}, "notes_on_the_results": {"notes": ["The remaining notes are on the crystal's structure and ground state.", "Spin–orbit coupling takes the ground state's density of states at the Fermi level from 0.67 to 0.87 per eV per atom. So large a change may come from a sharp peak, and is then unreliable.", "Spin–orbit coupling takes the ground state's largest spin moment from 0.41 to 0.28 μB."]}, "run_times": {"this_property": ["Our DFT code, r²SCAN single point with Bader charges (22 atoms, 270 k-points, spin-polarised): 1.8 min on 16 vCPUs (AMD EPYC)."]}}